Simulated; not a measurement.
{"formula": "Sr3V2O8", "space_group": "R-3m", "property": "pair of antisites", "of": {"defect": "Sr and V on each other's sites", "charge": 0}, "method": {"name": "r²SCAN supercell, relaxed in a fixed cell", "program": "dft", "known_error": "It wasn't checked against measurement; in seven tests a larger cell changed it by up to 0.34 eV, and may change it by more where the two atoms aren't neighbours or leave their sites."}, "notes": ["Only the neutral defect was calculated, though in a crystal with a gap a charged one may cost less.", "An element's sites are numbered in the order in which the structure lists them.", "The remaining notes are on the crystal's structure and ground state.", "In our tests on thirteen oxides of pentavalent V, the gap in r²SCAN was from 13% narrower than the measured one to 30% wider, and more often wider."], "values": {"energy_to_exchange_two_nearby_atoms_eV": null}, "structure": {"cell": {"a": 5.609, "c": 20.119}, "sites": [["Sr", "3a", 0, 0, 0], ["Sr", "6c", 0, 0, 0.202], ["V", "6c", 0, 0, 0.4061], ["O", "6c", 0, 0, 0.322], ["O", "18h", 0.1659, 0.8341, 0.5652]], "relaxed_in": "r²SCAN", "starting_structure": "a measured one from the Crystallography Open Database"}, "ground_state": {"method": "r²SCAN", "program": "dft", "energy_above_hull_meV_per_atom": 0, "magnetic_order": "none"}, "notes_on_the_results": {"notes": ["Its energy isn't settled. It moves atoms over 5.0 Å away by up to 0.7 Å, so the whole supercell is changing its structure. In a supercell of 78 atoms that repeats every 10.9 Å, the calculation gave 4.76 eV for the exchange of Sr2–V (3.45 Å). The swap is set against the supercell relaxed without it, which lies 0.08 eV under the undistorted crystal. A lone swap's energy in this crystal may be very different, so nothing here counts as a value. A learned potential (PET-OMat) finds the crystal itself ready to distort, as DFT does, so DFT started from the undistorted crystal. Other minima weren't looked for, and one may be lower."]}, "run_times": {"this_property": ["The learned potential PET-OMat, relaxations of a supercell with an antisite pair (78 atoms, 2 defect positions): 2.0 min on 16 vCPUs (AMD EPYC).", "r²SCAN relaxation in a fixed cell, 3 runs (78 atoms, 8 k-points): from 5.2 min (11 steps) to 29 min (44 steps) on 16 vCPUs (AMD EPYC), summing to 58 min.", "r²SCAN single point, 6 runs (78 atoms): from 57 s (18 k-points) to 2.2 min (8 k-points, spin-polarised) on 16 vCPUs, summing to 10 min.", "r²SCAN single point, 2 runs (13 atoms): 8 s (48 k-points) and 16 s (108 k-points) on 4 vCPUs (Intel Xeon 6975P-C).", "Together these used 19 vCPU-hours.", "Its runs, timed or not, include those on the perfect crystal."]}}